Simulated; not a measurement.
{"formula": "C14H6Cl2F4N6", "space_group": "P2_1/c", "property": "relaxed structure and formation energy", "method": {"name": "r²SCAN+rVV10", "program": "dft", "known_error": "On molecular and organic crystals with hydrogen in our tests, none with a Hubbard U, it put 14 formation energies 0.1 eV per atom below their measured enthalpies, and made volumes 5% too small, on average. Its competing phases and elements may have used any of our builds. Put on one zero, their energies agreed within 0.13 meV per atom in nine of ten, but about one magnetic run in fifty ended in another state."}, "notes": ["The hull is built from a list of measured and predicted phases of these elements, in the same method. Most of those were relaxed by a learned potential and then loosely by DFT, which in a few left the potential's cell as it was.", "The cohesive energy is relative to free atoms, and not to free molecules.", "An organic compound can lie far above the hull and still keep, since its bonds change only over high barriers.", "The groups are judged by their atoms' distances, and leave out bonds to metals.", "A label such as C1 counts that element's sites, in the structure's order.", "The formation energy is relative to graphite, H₂ molecules, N₂ molecules, Cl₂ molecules and F₂ molecules.", "Our list of phases has no other structure of this formula, so none was compared.", "In a crystal of molecules, the gap in r²SCAN+rVV10 was typically 35 to 45% narrower than by G₀W₀ in our tests."], "values": {"formation_energy_eV_per_atom": -0.185, "energy_above_hull_meV_per_atom": 345, "cohesive_energy_eV_per_atom": 5.09, "band_gap_eV": 2.03, "gap_is_direct": true, "least_direct_gap_eV": 2.03, "density_g_per_cm3": 1.89, "volume_Å3_per_atom": 11.12, "magnetic_order": "none", "covalent_groups_of_non_metals_per_formula_unit": {"C14H6Cl2F4N6": 1}, "dimensions_of_bonding": 0, "is_polar": false, "nearest_neighbours_Å": {"H–N": 1.03, "C–H": 1.08, "C–N": 1.29, "C–F": 1.33, "C–C": 1.38, "C–Cl": 1.71}, "neighbours": {"C1 and C4": "1 H at 1.08 to 1.09 Å, 1 N at 1.29 to 1.34 Å and 1 C at 1.40 to 1.45 Å (N–C–C 106 to 123°)", "C2": "1 N at 1.37 Å and 2 C at 1.40 and 1.41 Å", "C3 and C6": "1 F at 1.33 Å and 2 C at 1.38 to 1.40 Å", "C5": "1 N at 1.32 Å, 1 C at 1.41 Å (N–C–C 113°) and 1 Cl at 1.71 Å", "C7": "3 C (2 at 1.40 and 1 at 1.45 Å)", "H1": "1 N at 1.03 Å, facing 1 N at 1.91 Å (N–H···N 158°)", "H2 and H3": "1 C at 1.08 to 1.09 Å", "N1": "2 C at 1.29 and 1.37 Å (120° apart)", "N2": "1 H at 1.03 Å, 1 C at 1.34 Å and 1 N at 1.35 Å (C–N–N 114°)", "N3": "1 C at 1.32 Å and 1 N at 1.35 Å (C–N–N 104°)", "Cl": "1 C at 1.71 Å", "F1 and F2": "1 C at 1.33 Å"}, "lowest_mixture_of_other_formulas": [{"formula": "C", "share_of_atoms": 0.401}, {"formula": "NH4Cl", "space_group": "P-43m", "share_of_atoms": 0.281, "formation_energy_eV_per_atom": -0.706, "structure_is_from": "the Materials Project"}, {"formula": "CF4", "space_group": "C2/c", "share_of_atoms": 0.156, "formation_energy_eV_per_atom": -2.036, "structure_is_from": "the Materials Project"}, {"formula": "N2", "space_group": "P4_2/mnm", "share_of_atoms": 0.141, "formation_energy_eV_per_atom": -0.047, "structure_is_from": "the Materials Project"}, {"formula": "C2Cl6", "space_group": "Pnma", "share_of_atoms": 0.021, "formation_energy_eV_per_atom": -0.301, "structure_is_from": "the Materials Project"}], "energy_above_that_mixture_meV_per_atom": 345}, "structure": {"cell": {"a": 7.088, "b": 12.457, "c": 10.626, "beta": 130.68}, "sites": [["C", "4e", 0.0326, 0.2233, 0.3751], ["C", "4e", 0.077, 0.6732, 0.0688], ["C", "4e", 0.2437, 0.0062, 0.8894], ["C", "4e", 0.2519, 0.0963, 0.68], ["C", "4e", 0.3345, 0.688, 0.2018], ["C", "4e", 0.3694, 0.5413, 0.5425], ["C", "4e", 0.3703, 0.0494, 0.8408], ["H", "4e", 0.1344, 0.6905, 0.846], ["H", "4e", 0.2262, 0.2368, 0.4365], ["H", "4e", 0.3711, 0.1066, 0.6494], ["N", "4e", 0.0219, 0.1253, 0.5794], ["N", "4e", 0.154, 0.7391, 0.7768], ["N", "4e", 0.3819, 0.7403, 0.328], ["Cl", "4e", 0.4305, 0.144, 0.2913], ["F", "4e", 0.0041, 0.5058, 0.7143], ["F", "4e", 0.2346, 0.5825, 0.5777]], "relaxed_in": "r²SCAN+rVV10", "before_relaxation": {"source": "a measured one from the Crystallography Open Database", "space_group": "P2_1/c", "cell": {"a": 7.221, "b": 12.973, "c": 10.772, "beta": 131.28}, "sites": [["C", "4e", 0.0355, 0.223, 0.3824], ["C", "4e", 0.071, 0.6747, 0.0632], ["C", "4e", 0.247, 0.005, 0.8881], ["C", "4e", 0.252, 0.0952, 0.6815], ["C", "4e", 0.3245, 0.6881, 0.1952], ["C", "4e", 0.3712, 0.5411, 0.5393], ["C", "4e", 0.3719, 0.0482, 0.8427], ["H", "4e", 0.133, 0.7008, 0.829], ["H", "4e", 0.2049, 0.2294, 0.4408], ["H", "4e", 0.3415, 0.1017, 0.6468], ["N", "4e", 0.0302, 0.1277, 0.587], ["N", "4e", 0.1491, 0.7412, 0.769], ["N", "4e", 0.3752, 0.7383, 0.3212], ["Cl", "4e", 0.4434, 0.1452, 0.2968], ["F", "4e", 0.0034, 0.5044, 0.7191], ["F", "4e", 0.2331, 0.5828, 0.5728]]}}, "measured": ["Measured at 213 K: a = 7.221 Å, b = 12.973 Å, c = 10.772 Å and β = 131.28° (Hashim et al., Journal of the American Chemical Society, 2018; COD 4132302). The relaxed volume is 6.2% smaller. In the measured cell, the relaxed fractional coordinates put every atom but H within 0.08 Å of its measured place, and every H within 0.23 Å. A measured place of H is often rough, above all where it was found with X-rays, which hardly see H and put it too near the atom that it is bonded to."], "notes_on_the_results": {"notes": ["DFT reaches this structure both by itself and after a learned potential has taken the relaxation's first steps. No distortion of lower symmetry was looked for, except any that an order of spins or orbitals brings, so the crystal may be unstable against one.", "Its volume ends 6% smaller than in the measured structure from which it began. The calculation leaves out thermal and zero-point expansion.", "The strongest bonds, judged by their lengths, form separate C₁₄H₆N₆Cl₂F₄ groups, and the shortest contact between those is H–N at 1.91 Å. Between atoms other than H it is N–N at 2.90 Å.", "No moments survive from a start with parallel spins.", "The band gap is direct, at the zone-boundary point k = (0.5, 0, 0). Here k is in the reciprocal axes of the conventional cell."]}, "run_times": {"relaxation_and_ground_state": ["The learned potential PET-MAD, first guess at the structure, which DFT may not use (64 atoms): 41 s on 4 vCPUs (AMD EPYC).", "r²SCAN+rVV10 single point, 2 runs (64 atoms, spin-polarised): 12 s (18 k-points) and 36 s (16 k-points) on 16 vCPUs.", "r²SCAN+rVV10 relaxation, 4 runs (64 atoms): from 13 s (60 k-points, 2 steps) to 60 s (16 k-points, 15 steps) on 16 vCPUs, summing to 2.5 min.", "r²SCAN+rVV10 single point with band energies, 2 runs (64 atoms, 18 k-points): 14 s (bands at 47 k-points) and 16 s (bands at 16 k-points) on 16 vCPUs.", "Together these used 63 vCPU-minutes."]}}